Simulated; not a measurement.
{"formula": "La2Ag4Ga3Al", "space_group": "P-4m2", "property": "orbital make-up of the electronic states", "method": {"name": "r²SCAN, with Löwdin's projections of the states", "program": "our DFT code", "known_error": "In our tests on 61 crystals, our DFT code and VASP agreed within 0.05 eV on a centre and 1 point on a share nine times in ten, but another choice of orbitals often changes a share by 10 to 60% of itself, and typically moves a centre by 0.1 eV, or by 0.3 for an early metal's d and 0.7 for a metal's p."}, "notes": ["Our DFT code projects the states on free atoms' orbitals, made orthogonal by Löwdin's method, and our own script averages over energy, so counts and shares are approximate.", "A shell's centre is the mean energy of the middle 80% of its filled states, over all its element's atoms, and its marks are the means around their 10% and 90% points. Its count includes its share of the bonds, so a formally empty shell has one too.", "Energies are from the Fermi level, and states are counted down to −12 eV, or −17 for La 5d, Ga 4s, Ga 4p and Al 3p. A shell may have gaps between its marks, so its centre is a mean and needn't be a level. Weight in a distant band can pull a mark far out, and the centre too.", "Densities of states are of both spins, and are converged to about 5%, except beside narrow peaks and in dips. Those at the Fermi level are averaged over about 0.1 eV, so beside a steep edge they take in its tail.", "The rest of the states lies in shells that aren't named, such as most elements' outer s, or in no orbital, as between the atoms. Most metals' empty p shells aren't projected on, so their neighbours' counts and shares take in part of that weight.", "The d shell of La is wide enough to take in part of the neighbours' states, so its weight in the filled states and at the Fermi level can be too high.", "The f shell of La is empty in the free atom, so its count is mixed in from other states, and its weight in the filled states and at the Fermi level depends much on the projection."], "structure": {"cell": {"a": 4.411, "c": 10.875}, "sites": [["La", "2g", 0, 0.5, 0.249], ["Ag", "1a", 0, 0, 0], ["Ag", "1b", 0.5, 0.5, 0], ["Ag", "2g", 0, 0.5, 0.6302], ["Ga", "1c", 0.5, 0.5, 0.5], ["Ga", "2g", 0, 0.5, 0.8655], ["Al", "1d", 0, 0, 0.5]], "relaxed_in": "r²SCAN", "starting_structure": "a calculated one from the Alexandria database"}, "values": {"filled_shells": {"La 5d": {"electrons_per_atom": 2.1, "centre_eV": -2.02, "lower_mark_eV": -6.4, "upper_mark_eV": -0.2}, "La 4f": {"electrons_per_atom": 0.1, "centre_eV": -1.56, "lower_mark_eV": -5.5, "upper_mark_eV": -0.2}, "Ag 4d": {"electrons_per_atom": 9.7, "centre_eV": -5.29, "lower_mark_eV": -6.1, "upper_mark_eV": -4.3}, "Ga 4s": {"electrons_per_atom": 1.3, "centre_eV": -6.36, "lower_mark_eV": -8.1, "upper_mark_eV": -2.0}, "Ga 4p": {"electrons_per_atom": 2.4, "centre_eV": -2.28, "lower_mark_eV": -5.8, "upper_mark_eV": -0.3}, "Al 3p": {"electrons_per_atom": 2.2, "centre_eV": -2.66, "lower_mark_eV": -6.9, "upper_mark_eV": -0.4}}, "states_at_the_fermi_level_per_eV_per_atom": 0.6, "mean_states_per_eV_per_atom_in_ranges_from_the_fermi_level": {"−1.5 to 0 eV": 0.56, "−0.3 to 0 eV": 0.61, "0 to 0.3 eV": 0.5, "0 to 1.5 eV": 0.39}, "shares_at_the_fermi_level_percent": {"La 5d": 38, "Ga 4p": 35, "Al 3p": 8, "Ag 4d": 6, "La 4f": 3, "Ga 4s": 2, "the rest": 8}, "states_at_the_fermi_level_per_eV_per_atom_of_its_element": {"La 5d": 1.13, "La 4f": 0.1, "Ag 4d": 0.095, "Ga 4s": 0.038, "Ga 4p": 0.71, "Al 3p": 0.46}}, "ground_state": {"method": "r²SCAN", "program": "our DFT code", "energy_above_hull_meV_per_atom": 60, "magnetic_order": "none"}, "notes_on_the_results": {"notes": ["Within 1.5 eV of the Fermi level the density of states, per eV and atom and averaged over about 0.1 eV, is highest (0.68) at −0.35 eV. It stays above half of that from −2.08 to +1.38 eV, which reaches beyond those 1.5 eV. Within 1.5 eV of the Fermi level it is lowest (0.20) at the upper end of that range."]}, "run_times": {"this_property": ["Our DFT code, r²SCAN single point with density of states (10 atoms, 256 k-points, 1,350-point k-mesh for the density of states): 36 s on 16 vCPUs (AMD EPYC)."]}}